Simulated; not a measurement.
{"formula": "KMn8O16", "space_group": "P-1", "property": "electric field gradients and quadrupole couplings", "method": {"name": "r²SCAN+U (U = 1.7 eV on Mn)", "program": "dft", "known_error": "In our tests on 74 crystals, none a known magnet or with a U, 83 quadrupole couplings lay typically 10% from the measured ones, but small ones can be far off, and in four salts with nearly degenerate d orbitals Fe's Mössbauer splittings were mostly 1.6 to 3 times too large."}, "notes": ["The gradients are for atoms at rest. Vzz is the tensor's principal value of largest size. A coupling is the size of eQVzz/h, for the isotope's tabulated quadrupole moment Q (Stone, IAEA, INDC(NDS)-0833, 2021). A site's number counts its element's sites in the structure's order.", "The gradients are those of the magnetic state, whose order, uneven filling of the orbitals or slight distortion can give a site a gradient or an asymmetry that the structure's symmetry forbids. Where it makes a site's atoms differ, the largest is given. An NQR line leaves out the hyperfine field of that order, which would split it.", "The remaining notes are on the crystal's structure and ground state.", "r²SCAN+U can choose the wrong magnetic order, or give one to a crystal that really has none."], "caution": "Some of these results are doubtful; see the notes after them.", "structure": {"cell": {"a": 5.74, "b": 7.098, "c": 7.073, "alpha": 87.27, "beta": 78.28, "gamma": 78.24}, "sites": [["K", "1a", 0, 0, 0], ["Mn", "2i", 0.0762, 0.1812, 0.5148], ["Mn", "2i", 0.1666, 0.5138, 0.8184], ["Mn", "2i", 0.3343, 0.4821, 0.1815], ["Mn", "2i", 0.4255, 0.8158, 0.4843], ["O", "2i", 0.0223, 0.6233, 0.2926], ["O", "2i", 0.1471, 0.3577, 0.047], ["O", "2i", 0.1644, 0.7068, 0.6245], ["O", "2i", 0.1694, 0.9531, 0.3589], ["O", "2i", 0.3218, 0.0532, 0.6425], ["O", "2i", 0.3294, 0.2943, 0.3784], ["O", "2i", 0.3496, 0.6405, 0.952], ["O", "2i", 0.4791, 0.3824, 0.7071]], "relaxed_in": "r²SCAN+U (U = 1.7 eV on Mn)", "starting_structure": "a calculated one from the Materials Project"}, "values": {"sites": {"K": {"Vzz_1e21_V_per_m2": 0.46, "asymmetry": 0.74, "isotope": "39K", "quadrupole_coupling_size_MHz": 0.676, "highest_NQR_line_MHz": 0.368}, "Mn1": {"Vzz_1e21_V_per_m2": -2.18, "asymmetry": 0.59, "Vzz_axis": "at 69° to its shortest bond (to O)", "isotope": "55Mn", "quadrupole_coupling_size_MHz": 17.4, "highest_NQR_line_MHz": 4.93}, "Mn2": {"Vzz_1e21_V_per_m2": 1.44, "asymmetry": 0.94, "Vzz_axis": "at 76° to its shortest bond (to O)", "isotope": "55Mn", "quadrupole_coupling_size_MHz": 11.5, "highest_NQR_line_MHz": 3.07}, "Mn3": {"Vzz_1e21_V_per_m2": -1.65, "asymmetry": 0.47, "Vzz_axis": "at 13° to its shortest bond (to O)", "isotope": "55Mn", "quadrupole_coupling_size_MHz": 13.1, "highest_NQR_line_MHz": 3.79}, "Mn4": {"Vzz_1e21_V_per_m2": -3.47, "asymmetry": 0.87, "Vzz_axis": "towards a neighbouring O", "isotope": "55Mn", "quadrupole_coupling_size_MHz": 27.7, "highest_NQR_line_MHz": 7.47}, "O1": {"Vzz_1e21_V_per_m2": -9.78, "asymmetry": 0.29, "isotope": "17O", "quadrupole_coupling_size_MHz": 6.06, "highest_NQR_line_MHz": 1.79}, "O2": {"Vzz_1e21_V_per_m2": -4.09, "asymmetry": 0.19, "isotope": "17O", "quadrupole_coupling_size_MHz": 2.53, "highest_NQR_line_MHz": 0.755}, "O3": {"Vzz_1e21_V_per_m2": -9.09, "asymmetry": 0.36, "isotope": "17O", "quadrupole_coupling_size_MHz": 5.63, "highest_NQR_line_MHz": 1.65}, "O4": {"Vzz_1e21_V_per_m2": -3.89, "asymmetry": 0.38, "isotope": "17O", "quadrupole_coupling_size_MHz": 2.41, "highest_NQR_line_MHz": 0.704}, "O5": {"Vzz_1e21_V_per_m2": -3.84, "asymmetry": 0.3, "isotope": "17O", "quadrupole_coupling_size_MHz": 2.38, "highest_NQR_line_MHz": 0.702}, "O6": {"Vzz_1e21_V_per_m2": -9.69, "asymmetry": 0.32, "isotope": "17O", "quadrupole_coupling_size_MHz": 6.0, "highest_NQR_line_MHz": 1.77}, "O7": {"Vzz_1e21_V_per_m2": -3.85, "asymmetry": 0.08, "isotope": "17O", "quadrupole_coupling_size_MHz": 2.38, "highest_NQR_line_MHz": 0.714}, "O8": {"Vzz_1e21_V_per_m2": -11.1, "asymmetry": 0.23, "isotope": "17O", "quadrupole_coupling_size_MHz": 6.88, "highest_NQR_line_MHz": 2.04}}}, "ground_state": {"method": "r²SCAN+U", "program": "dft", "energy_above_hull_meV_per_atom": 0, "magnetic_order": "ferrimagnetic", "kind_of_order_is_decided_in_this_method": false}, "notes_on_the_results": {"notes": ["By Löwdin's projections, Mn1's d orbitals hold 4.98 electrons, and dxy + dx²−y² − (dxz + dyz)/2 − dz² is −0.01, with z along the axis of Vzz; Mn3's d orbitals hold 4.96 electrons, and dxy + dx²−y² − (dxz + dyz)/2 − dz² is −0.02, with z along the axis of Vzz; Mn4's d orbitals hold 4.97 electrons, and dxy + dx²−y² − (dxz + dyz)/2 − dz² is −0.17, with z along the axis of Vzz. These counts move charge from anions to cations, so they compare only between sites with like neighbours, and to about 0.03 electron. A positive imbalance makes Vzz more positive, but uneven p orbitals, which aren't counted, often outweigh it.", "At K, O1, O2, O3, O4, O5, O6, O7 and O8, a coarser mesh of k-points may change the gradient by up to a quarter, or by 0.04 × 10²¹ V/m² where it is small.", "Where the asymmetry is near 1, Vzz's sign and axis say little.", "The remaining notes are on the crystal's structure and ground state.", "The magnetic order is undecided, since the lowest states are too close to rank with confidence.", "The electrons with a U may settle in several states, and this is the lowest that a search found in this cell.", "The ground state's Fermi level lies about 0.3 eV above a gap of about 1.3 eV, with 1 electron between them for every 25 atoms.", "The crystal comes out as a metal with its U, which suits insulators: a U favours moments, and an order of charges or orbitals that would open a gap can be missed."]}, "run_times": {"this_property": ["r²SCAN+U single point with electric field gradients, 2 runs (25 atoms, spin-polarised): 2.6 min (200 k-points) and 7.7 min (432 k-points) on 16 vCPUs (Intel Xeon).", "r²SCAN+U single point (25 atoms, 324 k-points, spin-polarised): 5.6 min on 16 vCPUs (Intel Xeon).", "Together these used 4.2 vCPU-hours."]}}